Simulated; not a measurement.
{"material": "amorphous Si₀.₉Hf₀.₁O₂ on Si", "family": "amorphous insulators on silicon, germanium and other cubic channels", "design": {"channel": "Si", "host": "Si", "guest": "Hf", "share": 0.1, "nitrogen": 0}, "what": "one periodic stack of amorphous Si₀.₉Hf₀.₁O₂ and Si(001), with two interfaces", "formula": "Hf4O100Si126", "method": "A stack is periodic, with two abrupt interfaces on Si(001), and has no native oxide, interlayer, hydrogen or fixed charge. The insulator has just enough extra anions to take the electrons of the faces' cut bonds. The insulator was melted and quenched between the faces by the learned potential PET-MAD, with every mass set to 25 u, under restraints that keep the channel whole, its back bonds free of anions, the anions apart and the film unpolarised. Then r²SCAN relaxed it for up to about eight steps at one k-point, with the channel's inner planes held, and lined up the two sides by the potentials at their atoms. The insulator's edges are medians over 6 cells of the glass alone, which PET-MAD quenched and r²SCAN relaxed. They are from PBE0 with 1/ε∞ of exact exchange, in one snapshot of PET-MAD's zero-point and 300 K vibrations. The channel's edges are HSE06's at r²SCAN's lattice, with the valence edge raised as spin–orbit coupling raises r²SCAN's. The code is our DFT code, but for the channel's lattice and spin–orbit shift and the glass's ε∞, which are VASP's.", "check_against_measurements": {"summary": "This method failed its check, against internal photoemission from one group on 12 channels and photoemission from seven groups on silicon. Between channels, a change in the insulator's conduction edge over the channel's valence edge was 0.68 eV off (root mean square), where 0.5 was allowed and predicting no change gives 0.70. A change of insulator was 0.69 eV off for electrons, against 0.64, and 0.87 for holes, against 0.92. Without silica, both were about twice as far off as predicting no change. Against internal photoemission, the conduction edges of insulators other than silica lay 0.5 eV too low on silicon, on average, and 0.5 eV too high on germanium. Barriers for holes were 0.7 eV too high on average, and Al₂O₃'s and HfO₂'s on silicon 0.9 to 2.3 eV too high. Nine of the alloy channels weren't compared, SiGe among them. The channel's gap, which the barrier for electrons subtracts, is unchecked, as are the density, the permittivity and the bonds.", "properties": {}}, "caveats": ["The potential feels no long-range field, and it sets where the ions near the interface end up, and so the interface's dipole. Melting eight pairs again in r²SCAN moved their mean barriers by up to 0.7 eV, and the standard errors leave that out.", "A stack has a gap if r²SCAN gives it over 0.3 eV at its one k-point. The others are averaged in, and the mean is unsound if they are the majority.", "By our own rule, a cell is partly crystallised if its cations' strongest Bragg peak is over half a perfect crystal's. Glassy ones have 0.15 to 0.4 of it, and some lie between.", "The hybrid's gaps of these glasses can miss those of real films by about 2 eV either way. Silica's is 9.9 eV against a measured 8.9 (Afanas'ev and Stesmans, 2000)."], "against_photoemission": "This very pair wasn't compared. In the check's SiO₂ on Si, the insulator's conduction edge over the channel's valence edge is 0.11 eV below the median of 3 series of measurements (whose values span 0.2 eV), and the barrier for holes is 1.13 eV above the median of 5 series of measurements (whose values span 0.5 eV). This design may miss by another amount.", "this_stack": {"electron_barrier_ev": 2.142, "hole_barrier_ev": 5.873, "r2scan_gap_at_one_k_point_ev": 1.404}, "mean_of_all_stacks": {"electron_barrier_ev": 2.596, "hole_barrier_ev": 5.419, "percent_with_a_gap": 80.0}, "partly_crystallised": false, "strongest_bragg_peak_of_the_cations": 0.205, "mean_atom_of_the_channel_faces": {"bonds_to_insulator_anions": 2.125, "bonds_to_insulator_cations": 0.062, "bonds_along_the_face": 0.0, "share_with_under_four_bonds": 0.0}, "largest_force_left_ev_angstrom": 0.142, "quench_ps": 13.8, "structure_from_learned_potential": {"lattice_angstrom": [[10.88, 0.0, 0.0], [0.0, 10.88, 0.0], [0.0, 0.0, 31.897]], "sites_fractional": [["Si", 0.0178, 0.0313, 0.4194], ["Si", 0.2399, 0.2104, 0.4173], ["Si", 0.0968, 0.4965, 0.4509], ["Si", 0.2093, 0.75, 0.4267], ["Si", 0.5473, 0.0001, 0.4262], ["Si", 0.7267, 0.2356, 0.4297], ["Si", 0.4967, 0.521, 0.4311], ["Si", 0.7389, 0.6624, 0.4515], ["Si", 0.1284, 0.3778, 0.3869], ["Si", 0.3883, 0.0986, 0.3813], ["Si", 0.1132, 0.8791, 0.3796], ["Si", 0.3642, 0.6348, 0.3871], ["Si", 0.6128, 0.3787, 0.3882], ["Si", 0.8706, 0.1415, 0.3829], ["Si", 0.6528, 0.8561, 0.379], ["Si", 0.8096, 0.6799, 0.3821], ["Si", 0.0008, 0.2602, 0.3416], ["Si", 0.2498, 0.993, 0.3389], ["Si", 0.9867, 0.7478, 0.3423], ["Si", 0.2509, 0.5022, 0.3426], ["Si", 0.4978, 0.2486, 0.3422], ["Si", 0.7557, 0.0051, 0.3398], ["Si", 0.4977, 0.7506, 0.3419], ["Si", 0.7413, 0.5018, 0.3437], ["Si", 0.125, 0.125, 0.2984], ["Si", 0.375, 0.375, 0.2984], ["Si", 0.125, 0.625, 0.2984], ["Si", 0.375, 0.875, 0.2984], ["Si", 0.625, 0.125, 0.2984], ["Si", 0.875, 0.375, 0.2984], ["Si", 0.625, 0.625, 0.2984], ["Si", 0.875, 0.875, 0.2984], ["Si", 0.0, 0.0, 0.2558], ["Si", 0.25, 0.25, 0.2558], ["Si", 0.0, 0.5, 0.2558], ["Si", 0.25, 0.75, 0.2558], ["Si", 0.5, 0.0, 0.2558], ["Si", 0.75, 0.25, 0.2558], ["Si", 0.5, 0.5, 0.2558], ["Si", 0.75, 0.75, 0.2558], ["Si", 0.125, 0.375, 0.2132], ["Si", 0.375, 0.125, 0.2132], ["Si", 0.125, 0.875, 0.2132], ["Si", 0.375, 0.625, 0.2132], ["Si", 0.625, 0.375, 0.2132], ["Si", 0.875, 0.125, 0.2132], ["Si", 0.625, 0.875, 0.2132], ["Si", 0.875, 0.625, 0.2132], ["Si", 0.0, 0.25, 0.1705], ["Si", 0.25, 0.0, 0.1705], ["Si", 0.0, 0.75, 0.1705], ["Si", 0.25, 0.5, 0.1705], ["Si", 0.5, 0.25, 0.1705], ["Si", 0.75, 0.0, 0.1705], ["Si", 0.5, 0.75, 0.1705], ["Si", 0.75, 0.5, 0.1705], ["Si", 0.125, 0.125, 0.1279], ["Si", 0.375, 0.375, 0.1279], ["Si", 0.125, 0.625, 0.1279], ["Si", 0.375, 0.875, 0.1279], ["Si", 0.625, 0.125, 0.1279], ["Si", 0.875, 0.375, 0.1279], ["Si", 0.625, 0.625, 0.1279], ["Si", 0.875, 0.875, 0.1279], ["Si", 0.0015, 0.9988, 0.0818], ["Si", 0.2543, 0.2469, 0.083], ["Si", 0.0093, 0.4948, 0.0859], ["Si", 0.2498, 0.7505, 0.0832], ["Si", 0.5035, 0.9979, 0.0876], ["Si", 0.7506, 0.2475, 0.0869], ["Si", 0.5005, 0.4976, 0.085], ["Si", 0.7552, 0.7503, 0.0841], ["Si", 0.1374, 0.3804, 0.0392], ["Si", 0.3898, 0.1214, 0.0434], ["Si", 0.1255, 0.8716, 0.0365], ["Si", 0.3845, 0.6266, 0.0415], ["Si", 0.6187, 0.3604, 0.0448], ["Si", 0.8797, 0.1392, 0.0417], ["Si", 0.6333, 0.8864, 0.0436], ["Si", 0.887, 0.6207, 0.0443], ["Si", 0.9784, 0.292, 0.9986], ["Si", 0.2842, 0.9797, 0.0001], ["Si", 0.0322, 0.7072, 0.9961], ["Si", 0.257, 0.5171, 0.9946], ["Si", 0.5227, 0.2363, 0.9904], ["Si", 0.7378, 0.0326, 0.001], ["Si", 0.4919, 0.7783, 0.0029], ["Si", 0.7634, 0.477, 0.0101], ["O", 0.2764, 0.0238, 0.7791], ["Si", 0.7768, 0.4779, 0.592], ["O", 0.2738, 0.8052, 0.8175], ["O", 0.7723, 0.7899, 0.4757], ["Si", 0.5186, 0.5715, 0.7996], ["O", 0.1822, 0.7446, 0.6972], ["Si", 0.6237, 0.6263, 0.9399], ["Si", 0.1029, 0.6693, 0.7325], ["Si", 0.8426, 0.4257, 0.4959], ["O", 0.1886, 0.7467, 0.5484], ["O", 0.8889, 0.2244, 0.8001], ["O", 0.4494, 0.9626, 0.8296], ["O", 0.7751, 0.549, 0.4811], ["O", 0.2967, 0.5441, 0.5563], ["Si", 0.4535, 0.4269, 0.9232], ["O", 0.7285, 0.6189, 0.6919], ["Si", 0.3224, 0.4042, 0.5671], ["O", 0.2174, 0.0066, 0.8587], ["O", 0.6345, 0.1304, 0.9764], ["Hf", 0.4457, 0.9009, 0.5944], ["O", 0.6274, 0.6354, 0.8282], ["O", 0.0972, 0.9441, 0.5824], ["O", 0.7591, 0.3092, 0.8685], ["O", 0.7177, 0.0321, 0.6593], ["Si", 0.1753, 0.3035, 0.6342], ["O", 0.101, 0.4354, 0.8985], ["Si", 0.3344, 0.1499, 0.9308], ["Si", 0.89, 0.3, 0.8448], ["Si", 0.5236, 0.417, 0.6372], ["O", 0.2866, 0.3795, 0.8071], ["O", 0.7348, 0.8282, 0.7922], ["Si", 0.8375, 0.7494, 0.6025], ["Si", 0.7348, 0.9933, 0.5629], ["O", 0.4959, 0.5508, 0.6583], ["Si", 0.8763, 0.7188, 0.9109], ["Si", 0.8651, 0.8964, 0.4923], ["O", 0.2604, 0.0368, 0.9533], ["O", 0.8328, 0.9543, 0.9704], ["O", 0.0721, 0.1278, 0.7512], ["O", 0.259, 0.8516, 0.4618], ["O", 0.3776, 0.2341, 0.972], ["O", 0.8106, 0.0982, 0.5888], ["O", 0.4949, 0.3146, 0.6748], ["Si", 0.8452, 0.5721, 0.7185], ["O", 0.9862, 0.4481, 0.4817], ["O", 0.3019, 0.8955, 0.6411], ["Si", 0.8736, 0.979, 0.9216], ["O", 0.6668, 0.5465, 0.9796], ["O", 0.2254, 0.4691, 0.4748], ["O", 0.1404, 0.5972, 0.836], ["O", 0.3729, 0.3457, 0.5239], ["O", 0.419, 0.3658, 0.8778], ["Si", 0.0628, 0.8156, 0.5597], ["Hf", 0.5554, 0.6847, 0.6917], ["O", 0.9747, 0.6417, 0.7095], ["O", 0.5275, 0.426, 0.8078], ["O", 0.9498, 0.6262, 0.8815], ["O", 0.3669, 0.9322, 0.5386], ["O", 0.5588, 0.3311, 0.9438], ["Hf", 0.6483, 0.1887, 0.9003], ["O", 0.6343, 0.1177, 0.441], ["O", 0.6055, 0.033, 0.7715], ["O", 0.4879, 0.9291, 0.4668], ["Si", 0.5389, 0.0745, 0.8157], ["O", 0.302, 0.1982, 0.7212], ["O", 0.8248, 0.8085, 0.6495], ["O", 0.6563, 0.4162, 0.6138], ["O", 0.8497, 0.0201, 0.7571], ["O", 0.582, 0.6426, 0.757], ["O", 0.1285, 0.1228, 0.4371], ["Si", 0.7064, 0.6845, 0.7877], ["O", 0.4129, 0.7988, 0.7098], ["O", 0.7874, 0.3048, 0.4715], ["O", 0.0388, 0.255, 0.954], ["O", 0.956, 0.7366, 0.9534], ["O", 0.3779, 0.4279, 0.7349], ["O", 0.0666, 0.8211, 0.8554], ["Si", 0.3241, 0.6848, 0.5494], ["O", 0.3364, 0.2685, 0.4512], ["O", 0.7802, 0.0019, 0.5145], ["O", 0.8649, 0.3873, 0.9865], ["O", 0.8139, 0.4192, 0.5463], ["Si", 0.9531, 0.1006, 0.7828], ["O", 0.1721, 0.5437, 0.7485], ["O", 0.8898, 0.4562, 0.6238], ["Si", 0.7213, 0.9457, 0.7605], ["O", 0.9494, 0.4349, 0.8337], ["O", 0.4551, 0.2003, 0.8133], ["O", 0.5273, 0.5509, 0.9114], ["Si", 0.292, 0.4878, 0.7714], ["O", 0.3784, 0.8666, 0.9902], ["Si", 0.4195, 0.3377, 0.8277], ["Si", 0.2136, 0.0905, 0.7404], ["Si", 0.0361, 0.5207, 0.8628], ["Si", 0.0728, 0.9689, 0.8627], ["O", 0.591, 0.9959, 0.5747], ["Si", 0.3559, 0.3967, 0.4762], ["Si", 0.3051, 0.9498, 0.8222], ["O", 0.9825, 0.733, 0.5927], ["O", 0.7975, 0.1001, 0.9125], ["Si", 0.8307, 0.1097, 0.6392], ["O", 0.1937, 0.3534, 0.5868], ["O", 0.4298, 0.384, 0.6003], ["O", 0.8412, 0.856, 0.8947], ["O", 0.761, 0.6264, 0.5911], ["O", 0.4187, 0.7288, 0.5858], ["O", 0.8737, 0.4288, 0.707], ["O", 0.0799, 0.7506, 0.7744], ["Si", 0.9059, 0.3631, 0.6626], ["O", 0.0178, 0.0013, 0.9086], ["O", 0.5914, 0.6367, 0.4448], ["Si", 0.3628, 0.3221, 0.6999], ["O", 0.9353, 0.9642, 0.4547], ["O", 0.4612, 0.1249, 0.9065], ["O", 0.7782, 0.8545, 0.5737], ["O", 0.2289, 0.2268, 0.9052], ["O", 0.2663, 0.3739, 0.6659], ["O", 0.1055, 0.647, 0.4437], ["O", 0.3384, 0.4676, 0.9535], ["O", 0.9987, 0.2348, 0.8731], ["Si", 0.2883, 0.8477, 0.6907], ["Si", 0.7087, 0.8875, 0.6663], ["O", 0.2101, 0.1587, 0.6313], ["O", 0.5552, 0.7462, 0.9578], ["O", 0.6457, 0.0925, 0.8485], ["O", 0.8155, 0.6012, 0.7686], ["O", 0.8161, 0.2462, 0.6572], ["O", 0.0445, 0.3147, 0.6571], ["O", 0.2095, 0.9785, 0.7039], ["O", 0.9998, 0.0226, 0.8225], ["O", 0.5827, 0.8269, 0.6468], ["Hf", 0.1283, 0.0055, 0.6381], ["Si", 0.3783, 0.8634, 0.493], ["O", 0.1453, 0.6139, 0.9818], ["Si", 0.1398, 0.7403, 0.8213], ["O", 0.3745, 0.5985, 0.7923], ["O", 0.6908, 0.8682, 0.7168], ["O", 0.3961, 0.7173, 0.5057], ["Si", 0.0934, 0.2869, 0.9079], ["O", 0.9768, 0.8379, 0.5193], ["O", 0.9611, 0.0511, 0.653], ["O", 0.7447, 0.6546, 0.9144]]}, "structure_after_r2scan": {"lattice_angstrom": [[10.88, 0.0, 0.0], [0.0, 10.88, 0.0], [0.0, 0.0, 31.897]], "sites_fractional": [["Si", 0.0212, 0.0251, 0.4196], ["Si", 0.2419, 0.2047, 0.4179], ["Si", 0.1024, 0.488, 0.4516], ["Si", 0.2116, 0.7417, 0.4267], ["Si", 0.5485, 0.9956, 0.4261], ["Si", 0.7282, 0.2294, 0.4293], ["Si", 0.5001, 0.5153, 0.4306], ["Si", 0.7433, 0.6537, 0.4514], ["Si", 0.1318, 0.3727, 0.3869], ["Si", 0.3909, 0.096, 0.3814], ["Si", 0.1167, 0.8741, 0.3799], ["Si", 0.3669, 0.6307, 0.3875], ["Si", 0.6159, 0.3747, 0.3882], ["Si", 0.8726, 0.1354, 0.3835], ["Si", 0.6531, 0.8532, 0.3795], ["Si", 0.8105, 0.6771, 0.3822], ["Si", 1.0, 0.2577, 0.342], ["Si", 0.2502, 0.9924, 0.339], ["Si", 0.987, 0.7464, 0.3424], ["Si", 0.251, 0.5009, 0.3426], ["Si", 0.4981, 0.2472, 0.3421], ["Si", 0.7546, 0.0033, 0.3399], ["Si", 0.4972, 0.7499, 0.3419], ["Si", 0.7426, 0.5003, 0.3435], ["Si", 0.125, 0.125, 0.2984], ["Si", 0.375, 0.375, 0.2984], ["Si", 0.125, 0.625, 0.2984], ["Si", 0.375, 0.875, 0.2984], ["Si", 0.625, 0.125, 0.2984], ["Si", 0.875, 0.375, 0.2984], ["Si", 0.625, 0.625, 0.2984], ["Si", 0.875, 0.875, 0.2984], ["Si", 0.0, 0.0, 0.2558], ["Si", 0.25, 0.25, 0.2558], ["Si", 0.0, 0.5, 0.2558], ["Si", 0.25, 0.75, 0.2558], ["Si", 0.5, 0.0, 0.2558], ["Si", 0.75, 0.25, 0.2558], ["Si", 0.5, 0.5, 0.2558], ["Si", 0.75, 0.75, 0.2558], ["Si", 0.125, 0.375, 0.2132], ["Si", 0.375, 0.125, 0.2132], ["Si", 0.125, 0.875, 0.2132], ["Si", 0.375, 0.625, 0.2132], ["Si", 0.625, 0.375, 0.2132], ["Si", 0.875, 0.125, 0.2132], ["Si", 0.625, 0.875, 0.2132], ["Si", 0.875, 0.625, 0.2132], ["Si", 0.0, 0.25, 0.1705], ["Si", 0.25, 0.0, 0.1705], ["Si", 0.0, 0.75, 0.1705], ["Si", 0.25, 0.5, 0.1705], ["Si", 0.5, 0.25, 0.1705], ["Si", 0.75, 0.0, 0.1705], ["Si", 0.5, 0.75, 0.1705], ["Si", 0.75, 0.5, 0.1705], ["Si", 0.125, 0.125, 0.1279], ["Si", 0.375, 0.375, 0.1279], ["Si", 0.125, 0.625, 0.1279], ["Si", 0.375, 0.875, 0.1279], ["Si", 0.625, 0.125, 0.1279], ["Si", 0.875, 0.375, 0.1279], ["Si", 0.625, 0.625, 0.1279], ["Si", 0.875, 0.875, 0.1279], ["Si", 0.0017, 0.9976, 0.0821], ["Si", 0.2566, 0.245, 0.0833], ["Si", 0.0103, 0.4939, 0.0859], ["Si", 0.2498, 0.7501, 0.0834], ["Si", 0.5044, 0.9961, 0.0879], ["Si", 0.7503, 0.2473, 0.0869], ["Si", 0.5019, 0.4963, 0.0851], ["Si", 0.7563, 0.749, 0.0845], ["Si", 0.1398, 0.3782, 0.0394], ["Si", 0.3921, 0.1194, 0.0435], ["Si", 0.125, 0.8713, 0.0361], ["Si", 0.3845, 0.6255, 0.0421], ["Si", 0.6205, 0.3616, 0.044], ["Si", 0.8799, 0.1372, 0.0421], ["Si", 0.6337, 0.8831, 0.0439], ["Si", 0.8876, 0.62, 0.0446], ["Si", 0.9803, 0.2888, 0.9999], ["Si", 0.2859, 0.9779, 0.0008], ["Si", 0.0312, 0.7054, 0.9967], ["Si", 0.2564, 0.5181, 0.9953], ["Si", 0.5195, 0.231, 0.9928], ["Si", 0.7372, 0.03, 0.0018], ["Si", 0.4916, 0.776, 0.0037], ["Si", 0.7681, 0.4754, 0.0102], ["O", 0.2807, 0.0071, 0.7807], ["Si", 0.7815, 0.4648, 0.5921], ["O", 0.2816, 0.7922, 0.8214], ["O", 0.7788, 0.7798, 0.4765], ["Si", 0.5197, 0.5589, 0.7993], ["O", 0.1861, 0.7317, 0.6979], ["Si", 0.6237, 0.6225, 0.9394], ["Si", 0.108, 0.6582, 0.734], ["Si", 0.8473, 0.4164, 0.4954], ["O", 0.1946, 0.7289, 0.5509], ["O", 0.8933, 0.2167, 0.801], ["O", 0.4548, 0.9527, 0.8318], ["O", 0.7824, 0.5408, 0.4811], ["O", 0.3178, 0.5356, 0.5623], ["Si", 0.4539, 0.4208, 0.9248], ["O", 0.7337, 0.6067, 0.6926], ["Si", 0.3369, 0.3921, 0.5676], ["O", 0.2223, 0.9968, 0.8605], ["O", 0.6342, 0.1263, 0.9762], ["Hf", 0.4488, 0.8985, 0.5941], ["O", 0.6267, 0.6237, 0.8279], ["O", 0.1012, 0.9242, 0.5851], ["O", 0.7595, 0.3041, 0.869], ["O", 0.7255, 0.0191, 0.6604], ["Si", 0.1842, 0.2886, 0.6327], ["O", 0.0964, 0.4295, 0.9008], ["Si", 0.3352, 0.1479, 0.9306], ["Si", 0.8907, 0.2936, 0.8458], ["Si", 0.5309, 0.3975, 0.6382], ["O", 0.288, 0.3671, 0.8077], ["O", 0.7389, 0.8136, 0.793], ["Si", 0.8405, 0.7354, 0.6034], ["Si", 0.7421, 0.9811, 0.5637], ["O", 0.5009, 0.5324, 0.6583], ["Si", 0.8742, 0.7167, 0.911], ["Si", 0.8734, 0.8848, 0.4926], ["O", 0.2626, 0.036, 0.9541], ["O", 0.8294, 0.9498, 0.9705], ["O", 0.0769, 0.115, 0.7529], ["O", 0.2588, 0.8403, 0.4635], ["O", 0.3791, 0.2387, 0.9693], ["O", 0.8198, 0.084, 0.5901], ["O", 0.5022, 0.2975, 0.6767], ["Si", 0.8504, 0.56, 0.7193], ["O", 0.9918, 0.4371, 0.4824], ["O", 0.3073, 0.8838, 0.6424], ["Si", 0.8759, 0.9759, 0.9225], ["O", 0.6769, 0.5416, 0.977], ["O", 0.23, 0.4652, 0.4774], ["O", 0.1414, 0.5877, 0.8381], ["O", 0.3898, 0.3454, 0.5234], ["O", 0.4183, 0.3608, 0.8787], ["Si", 0.0674, 0.7977, 0.5608], ["Hf", 0.5601, 0.669, 0.6909], ["O", 0.9778, 0.6344, 0.7118], ["O", 0.5276, 0.414, 0.808], ["O", 0.9471, 0.6213, 0.882], ["O", 0.3687, 0.9237, 0.5392], ["O", 0.5623, 0.3273, 0.9445], ["Hf", 0.6503, 0.185, 0.903], ["O", 0.6347, 0.1131, 0.4421], ["O", 0.6101, 0.0205, 0.774], ["O", 0.4876, 0.9245, 0.467], ["Si", 0.5434, 0.0656, 0.8182], ["O", 0.3067, 0.1822, 0.7226], ["O", 0.8315, 0.7953, 0.6505], ["O", 0.6644, 0.3999, 0.6154], ["O", 0.8544, 0.0092, 0.7598], ["O", 0.5844, 0.6276, 0.7565], ["O", 0.1308, 0.1173, 0.4378], ["Si", 0.7081, 0.6706, 0.7879], ["O", 0.4174, 0.782, 0.7102], ["O", 0.7897, 0.2962, 0.4717], ["O", 0.0396, 0.2461, 0.9553], ["O", 0.9517, 0.7313, 0.954], ["O", 0.3792, 0.4137, 0.735], ["O", 0.0706, 0.8131, 0.8565], ["Si", 0.3341, 0.6755, 0.5511], ["O", 0.333, 0.2611, 0.4538], ["O", 0.789, 0.9892, 0.5158], ["O", 0.8699, 0.3856, 0.9867], ["O", 0.8171, 0.4093, 0.5461], ["Si", 0.9575, 0.0918, 0.7849], ["O", 0.1738, 0.53, 0.749], ["O", 0.8964, 0.4435, 0.6232], ["Si", 0.7262, 0.9342, 0.7625], ["O", 0.9503, 0.4285, 0.8346], ["O", 0.4562, 0.1894, 0.8142], ["O", 0.5279, 0.5441, 0.9117], ["Si", 0.294, 0.4737, 0.7717], ["O", 0.3805, 0.8662, 0.99], ["Si", 0.4205, 0.3266, 0.8293], ["Si", 0.2179, 0.0753, 0.7424], ["Si", 0.034, 0.5144, 0.8647], ["Si", 0.0772, 0.9606, 0.8648], ["O", 0.5979, 0.9874, 0.5754], ["Si", 0.3611, 0.3923, 0.4757], ["Si", 0.3109, 0.9376, 0.8248], ["O", 0.9846, 0.7145, 0.5929], ["O", 0.803, 0.0985, 0.9128], ["Si", 0.8386, 0.0963, 0.6403], ["O", 0.2058, 0.3408, 0.5858], ["O", 0.4396, 0.357, 0.6014], ["O", 0.846, 0.855, 0.8942], ["O", 0.7618, 0.613, 0.5929], ["O", 0.4293, 0.7264, 0.5867], ["O", 0.8841, 0.4186, 0.7063], ["O", 0.0915, 0.741, 0.7758], ["Si", 0.9147, 0.3513, 0.662], ["O", 0.0221, 0.9948, 0.9104], ["O", 0.5944, 0.6276, 0.4472], ["Si", 0.3684, 0.3053, 0.7008], ["O", 0.9452, 0.9557, 0.4564], ["O", 0.4614, 0.1207, 0.906], ["O", 0.7812, 0.8414, 0.5753], ["O", 0.2273, 0.2211, 0.9046], ["O", 0.274, 0.3548, 0.6658], ["O", 0.1081, 0.639, 0.4442], ["O", 0.3386, 0.4696, 0.954], ["O", 0.9986, 0.2285, 0.874], ["Si", 0.2935, 0.8337, 0.6915], ["Si", 0.7156, 0.8745, 0.6678], ["O", 0.216, 0.1428, 0.6297], ["O", 0.5532, 0.7391, 0.9587], ["O", 0.6495, 0.0877, 0.8507], ["O", 0.8163, 0.5856, 0.7691], ["O", 0.8254, 0.2335, 0.658], ["O", 0.0528, 0.3022, 0.6551], ["O", 0.2147, 0.9643, 0.7055], ["O", 0.005, 0.0156, 0.8246], ["O", 0.59, 0.8137, 0.6485], ["Hf", 0.1343, 0.9911, 0.6394], ["Si", 0.3804, 0.8552, 0.493], ["O", 0.1452, 0.6142, 0.9813], ["Si", 0.1459, 0.7304, 0.8236], ["O", 0.3757, 0.5864, 0.7919], ["O", 0.6984, 0.8589, 0.7183], ["O", 0.4019, 0.71, 0.5069], ["Si", 0.0921, 0.2801, 0.9093], ["O", 0.983, 0.8237, 0.5204], ["O", 0.9687, 0.0386, 0.655], ["O", 0.7387, 0.6604, 0.9119]]}, "definitions": "The barrier for holes is the channel's valence edge less the insulator's, and that for electrons is the insulator's conduction edge less the channel's. By our own rule, the glass's valence edge passes over one filled level for every 20 anions, which in oxides usually puts it 0.2 to 0.7 eV under the highest, and with nitrogen can put it further. Its conduction edge passes over up to as many empty levels that are spread over fewer than ten atoms.", "run_times": ["r²SCAN and HSE06 on the channel's crystal in our DFT code (8 atoms): 26 s on 16 vCPUs (Intel Xeon).", "melt, quench and vibrations of the glass with PET-MAD, 6 runs (114 atoms): 2,569 to 2,647 s each on 4 vCPUs (AMD EPYC).", "r²SCAN relaxation of the glass in our DFT code, 6 runs (114 atoms): 123 to 323 s each on 16 vCPUs (AMD EPYC, Intel Xeon).", "levels of the glass in our DFT code, once with HSE06 and twice with dielectric-dependent PBE0, 6 runs (114 atoms): 223 to 369 s each on 16 vCPUs (AMD EPYC, Intel Xeon).", "melt and quench of the insulator on the channel with PET-MAD, 10 runs (230 atoms): 730 to 1,967 s each on 16 vCPUs (AMD EPYC, Intel Xeon).", "r²SCAN relaxation of the stack in our DFT code, 10 runs (230 atoms): 109 to 243 s each on 16 vCPUs (AMD EPYC, Intel Xeon)."]}